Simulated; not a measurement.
{"series": "Impurities in place of the oxide's cation in the middle of the oxide, in a stack of monoclinic HfO₂(001) between TaC(001) electrodes, by the element", "what_changes": "the element", "about": "These values are gathered from the members' own records, and the series may have further members that aren't given here. A pair of members is compared in the methods that have both. The methods disagree on it if two put it in opposite orders, each by more than any stated margin, and it's otherwise too close to tell if one is within that margin. Signs are counted likewise. A percentage is null where the mean size is within the margin. Agreement between methods doesn't show that they're right.", "quantities": [{"quantity": "the formation energy at the electrode's Fermi level, with atoms from their elements, in eV", "methods_and_checks": ["Plane-wave PAW DFT, with waves that fade out about a cutoff of 510 eV and end at 561, a shifted 2×2×1 k-mesh and 0.2 eV of Gaussian smearing, extrapolated to none. The meta-GGA r²SCAN relaxed all the atoms, and so did the screened hybrid HSE06 for a defect that was put over 3.5 Å into the oxide. The other values, with the meta-GGA LAK's and the GGA PBEsol's, are single points on r²SCAN's structures. Each functional's last run had a search for lower electronic states, and a free spin unless a note says otherwise. A hybrid gives the oxide the widest gap of these, and is the least suited to the metal. Against 10 measured barriers for electrons, in stacks with stoichiometric interfaces, HSE06 was 1.34 eV off on average (42% of their size), mostly too low. That failed our check, as it did no better between like cases than predicting no change. Against 8 measured barriers for electrons, in stacks with oxidised interfaces, HSE06 was 0.80 eV off on average (25% of their size), mostly too low. That failed our check, as it did no better between like cases than predicting no change. A defect's shift of the barrier had the measured sign in 9 of 9 cases in HSE06, as a median over sites, though 7 of those medians were under 0.1 eV. No formation energy or size of a shift was checked. The cell is neutral, so any charge on the defect comes from the electrodes, whose Fermi level sets it. Every value is for this cell's 7.5 × 10¹³ defects per cm², with no correction to a lone defect. Inside the oxide that density favours smaller charges, lowers a positive defect's levels and raises a negative one's. No value has vibrations or temperature. The electrode has drawn O outwards, so that the oxide's outer layers are rebuilt and have O vacancies of their own. The site lies 8.5 Å from the electrode's outer plane at interface 1, in the monoclinic HfO₂, where Hf209 had seven O."], "members": [{"member": "Al", "note": "Its charge state is −1 in HSE06, LAK and r²SCAN.", "HSE06": 1.69, "LAK": 1.44, "r²SCAN": 1.64}, {"member": "La", "note": "Its charge state is −1 in HSE06, LAK and r²SCAN.", "HSE06": 0.18, "LAK": 0.26, "r²SCAN": 0.18}], "agreement": {"margin": 0.05, "all methods": {"on_each_member's_sign": {"agree": 2, "disagree": 0}, "on_each_pair's_order": {"agree": 1, "disagree": 0}}, "LAK against HSE06": {"on_each_member's_sign": {"agree": 2, "disagree": 0}, "on_each_pair's_order": {"agree": 1, "disagree": 0}, "mean_difference": -0.085, "mean_absolute_difference_as_percent_of_the_mean_size": 17.6, "mean_absolute_difference_in_changes_between_members_as_percent_of_their_mean_size": 21.9}, "r²SCAN against HSE06": {"on_each_member's_sign": {"agree": 2, "disagree": 0}, "on_each_pair's_order": {"agree": 1, "disagree": 0}, "mean_difference": -0.025, "mean_absolute_difference_as_percent_of_the_mean_size": 2.7, "mean_absolute_difference_in_changes_between_members_as_percent_of_their_mean_size": 3.3}}}]}